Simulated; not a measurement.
{"formula": "Bi2WO6", "space_group": "Aea2", "property": "vacancy", "of": {"defect": "Bi vacancy", "charge": 0}, "method": {"name": "r²SCAN supercell, relaxed in a fixed cell", "program": "dft", "known_error": "In 25 pure metals the vacancy's energy was 0.3 eV from the measured one on average and up to 1.1 eV off, and five vacancies other than O's in compounds with a gap were 0.2 to 1.1 eV too low; no alloy or metallic compound was checked, and of magnetic compounds only two oxides, whose O vacancies were 0.3 and 0.9 eV too high."}, "notes": ["It is in a supercell of 72 atoms that repeats every 10.3 Å.", "In the compound the chemical potential of Bi is at most its element's, and wherever it is lower, the vacancy costs less by as much.", "Only the neutral defect was calculated, though in a crystal with a gap a charged one may cost less.", "The values leave out spin–orbit coupling."], "structure": {"cell": {"a": 5.497, "b": 16.555, "c": 5.518}, "sites": [["Bi", "8b", 0.0246, 0.1733, 0], ["W", "4a", 0, 0, 0.4634], ["O", "8b", 0.0776, 0.1071, 0.3889], ["O", "8b", 0.2342, 0.2495, 0.7132], ["O", "8b", 0.2433, 0.4794, 0.1707]], "relaxed_in": "r²SCAN", "starting_structure": "a calculated one from the Materials Project"}, "values": {"formation_energy_with_its_atom_put_in_its_element_eV": 6.47, "the_same_with_no_atom_moved_eV": 8.94, "element_as": "rhombohedral Bi (space group R-3m)", "change_of_net_moment_muB": 1.0}, "ground_state": {"method": "r²SCAN", "program": "dft", "energy_above_hull_meV_per_atom": 0, "magnetic_order": "none"}, "notes_on_the_results": {"notes": ["Relaxing moves the nearest atoms: 6 O by between 1.08 Å inwards and 0.30 Å outwards. That counts only the distance from the site, and the whole move is up to 1.53 Å. The distances that shorten by 0.4 Å or more, to under 3.6 Å, are 1 O–O from 2.75 to 1.32 Å, 1 Bi–O from 4.43 to 3.28 Å, 1 O–O from 4.02 to 2.80 Å and 1 O–O from 3.52 to 3.08 Å.", "The crystal's gap in r²SCAN is 2.52 eV, and the vacancy leaves 1.0 electrons in it, about 0.4 eV above the valence band, and 1.0 electrons in it, about 0.8 eV above the valence band, and 1.0 empty states in it, about 2.2 eV above the valence band.", "A learned potential (PET-OMat) gave DFT its first guess. It also pushed the atoms around this vacancy to look for other minima, and the lowest that it reached in that way led DFT to a higher form. Four further starting structures for DFT had a new bond between two of the vacancy's anions. One of those gave the lowest form. Also relaxed: the same site from a starting structure with bonded anions, 0.11 eV higher (its largest move is O's 1.55 Å, its shortest new contact is O–O at 1.31 Å and its highest filled level lies about 0.7 eV above the valence band); the same site from a starting structure with bonded anions, 0.17 eV higher (its largest move is O's 1.39 Å, its shortest new contact is O–O at 1.31 Å and its highest filled level lies about 0.4 eV above the valence band); the same site from a pushed guess, 0.19 eV higher (its largest move is O's 1.35 Å, its shortest new contact is O–O at 1.31 Å and its highest filled level lies about 0.4 eV above the valence band); the same site from a starting structure with bonded anions, 0.29 eV higher; the same site from its first guess, 0.83 eV higher.", "The remaining notes are on the crystal's structure and ground state.", "Without spin–orbit coupling, a wide gap in r²SCAN of an oxide of Bi is typically within about 10% of the measured edge of absorption."]}, "run_times": {"this_property": ["The learned potential PET-OMat, relaxations of a supercell with a vacancy (71 atoms, 1 defect position): 2.5 min on 16 vCPUs (Intel Xeon).", "r²SCAN relaxation in a fixed cell, 15 runs (9 k-points): from 52 s (72 atoms, 6 steps) to 3.0 min (71 atoms, spin-polarised, 11 steps) on 16 vCPUs (AMD EPYC), summing to 29 min.", "r²SCAN single point, 19 runs: from 48 s (71 atoms, 9 k-points, spin-polarised) to 1.7 min (71 atoms, 18 k-points, spin-polarised) on 16 vCPUs (AMD EPYC), summing to 20 min.", "r²SCAN single point, 2 runs (18 atoms): 12 s (36 k-points) and 17 s (72 k-points) on 4 vCPUs (AMD EPYC).", "Together these used 14 vCPU-hours.", "Its runs, timed or not, include those on the perfect crystal, but not any shared ones behind its element's energy."]}}